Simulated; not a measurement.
{"material": "amorphous Sn₆₄W₂₀Al₁₆ oxide", "nominal_atomic_percent": {"Al": 5.13, "O": 67.95, "Sn": 20.51, "W": 6.41}, "how_its_cells_were_made": "The learned potential PET-MAD-S 1.6 cooled 6 melts of about 100 atoms (starting temperature 3300 to 3800 K) at 72 to 85 K/ps, with its pressure corrected to DFT's, to 45% of their starting temperature, and then to 300 K in a few ps. VASP, in r²SCAN+rVV10 without spin, then relaxed each glass's atoms and volume at 0 K. Springs kept the hot anions from pairing. So fast a quench leaves more disorder than a real glass has, and the composition may really crystallise or unmix.", "cell": "Number 1 of 6. One cell's values scatter about the glass's.", "atoms_in_the_cell": {"Al": 6, "O": 69, "Sn": 21, "W": 6}, "structure": {"method": "A learned potential's quench, last relaxed in r²SCAN+rVV10 by our DFT code.", "cubic_cell_side_angstrom": 11.127, "positions_angstrom": {"Al": [[10.94, 4.35, 5.79], [7.06, 7.13, 4.33], [6.17, 6.61, 7.32], [8.82, 4.73, 3.57], [1.93, 3.19, 7.85], [7.43, 7.8, 10.1]], "O": [[7.97, 6.07, 7.4], [6.13, 7.6, 8.91], [5.66, 2.96, 10.03], [2.37, 0.17, 10.09], [3.68, 5.27, 5.34], [2.28, 1.99, 0.93], [9.14, 5.54, 1.93], [7.2, 10.69, 10.97], [6.72, 1.12, 1.97], [10.29, 4.44, 10.13], [2.35, 6.96, 9.5], [8.87, 10.68, 2.17], [10.67, 9.06, 3.23], [4.38, 7.08, 7.29], [0.17, 0.01, 5.29], [8.54, 8.78, 9.23], [2.01, 4.94, 7.91], [10.17, 2.11, 0.21], [4.66, 0.94, 8.46], [2.89, 7.01, 1.95], [9.87, 0.68, 8.11], [6.77, 8.02, 5.93], [0.59, 4.83, 4.26], [1.69, 2.19, 4.05], [3.15, 2.93, 9.27], [6.39, 5.62, 5.58], [1.75, 7.08, 4.22], [8.03, 1.51, 9.58], [10.82, 7.04, 9.1], [1.65, 7.64, 6.88], [7.66, 3.52, 0.42], [2.38, 10.1, 3.17], [5.17, 2.91, 4.33], [5.79, 4.96, 8.4], [6.29, 10.69, 4.57], [4.17, 8.55, 4.71], [3.23, 9.46, 8.4], [3.41, 2.85, 6.79], [0.98, 9.41, 0.93], [5.24, 9.88, 6.88], [7.72, 8.4, 3.12], [8.74, 9.69, 5.37], [7.44, 10.81, 7.46], [10.82, 5.52, 7.13], [7.12, 4.12, 3.53], [2.09, 0.43, 7.35], [3.9, 0.98, 3.07], [4.76, 0.89, 0.12], [6.46, 2.73, 6.79], [5.72, 6.57, 3.17], [8.72, 6.41, 4.22], [8.93, 3.7, 8.1], [5.1, 5.68, 0.33], [8.59, 1.16, 4.62], [0.72, 2.97, 6.39], [5.22, 9.39, 2.24], [9.49, 8.54, 0.87], [11.12, 0.36, 2.32], [4.17, 8.51, 11.0], [0.75, 4.38, 1.63], [9.24, 4.08, 5.27], [8.01, 6.1, 10.16], [3.21, 4.6, 2.89], [9.37, 3.16, 2.78], [0.33, 6.84, 2.17], [0.68, 2.25, 8.72], [3.8, 0.26, 5.55], [10.16, 10.74, 10.55], [6.79, 8.02, 0.6]], "Sn": [[4.14, 7.85, 9.19], [9.84, 10.82, 4.05], [0.26, 1.05, 6.92], [9.87, 3.91, 0.94], [3.47, 2.16, 4.86], [9.51, 7.43, 2.61], [6.75, 1.6, 0.01], [3.21, 7.14, 5.62], [5.0, 3.06, 8.08], [9.93, 2.43, 9.4], [4.35, 10.28, 3.83], [9.42, 5.63, 8.73], [7.11, 9.74, 1.65], [4.87, 7.39, 1.37], [1.55, 8.39, 2.67], [8.49, 10.71, 9.22], [7.69, 4.23, 6.55], [5.12, 4.84, 4.05], [1.9, 0.91, 2.59], [6.48, 4.78, 10.45], [7.63, 2.2, 3.29]], "W": [[3.8, 10.86, 7.43], [7.05, 9.87, 5.99], [1.19, 6.52, 8.2], [1.59, 5.39, 2.84], [3.23, 1.54, 10.58], [10.45, 10.1, 1.03]]}}, "density": {"method": "The volume that VASP's r²SCAN+rVV10 gave after the learned potential's quench.", "known_error": "It was 4% from the measured density (root mean square) in 45 oxide glasses and dense films.", "g_per_cm3": 5.86}, "thermal_conductivity": {"method": "Calculated by the harmonic theory of Allen and Feldman, in r²SCAN+rVV10 without spin, by our plane-wave PAW DFT code. That relaxed the cell's atoms again at its volume, to 0.003 eV/Å, and found its force constants by perturbation theory, at 500 eV and Γ. They were interpolated to 4×4×4 wavevectors, with the long-ranged forces of the Born charges. A mode's diffusivity sums its couplings to the others by the heat flux, and we gave that sum's delta function a Gaussian's standard deviation of 1.2 meV, which is four spacings of the lower half of the modes. The modes have Bose–Einstein statistics, and the structure is frozen at every temperature. Anharmonicity, the long free paths of sound waves, any electrons' heat and a film's interfaces are left out.", "known_error": "It usually reads low, and it failed its check on films. For about 55 bulk oxide glasses at room temperature, it gave a median 0.8 of the measured value, and 0.65 to 1.1 for eight in ten. About a quarter of those were measured as diffusivities, which we multiplied by our own heat capacities. For 19 oxide and nitride films the median was 0.8 too, but that range was 0.5 to 1.6, and it predicted the changes between one laboratory's films no better than assuming none. In–Zn and In–Ga–Zn oxides read 0.45 to 0.75, and no oxide of Hf or Zr could be checked. Other temperatures are nearly unchecked, and the cold values can be much lower still, as Si₃N₄'s was at 100 K.", "at_300_k_w_per_m_k": 0.606, "along_x_y_and_z_at_300_k_w_per_m_k": [0.682, 0.547, 0.589], "by_temperature_w_per_m_k": {"100 K": 0.328, "150 K": 0.433, "200 K": 0.509, "250 K": 0.565, "300 K": 0.606, "400 K": 0.66, "500 K": 0.691, "600 K": 0.71}}, "dielectric_response": {"method": "Perturbation theory in r²SCAN+rVV10 by our DFT code, on a shifted 2×2×2 mesh, with the ions' part from the harmonic modes at Γ. One soft mode can dominate that part in a cell.", "known_error": "These weren't themselves checked against measurements. In 356 oxide cells both constants were a median 2% above those of a method in VASP, whose static constant erred by about 25% against measured oxides. That one was 1.6 to 1.8 times too high for five of nine films with much La or Zr, and only 0.4 to 0.6 of the four highest measured constants, those of Nb₂O₅, SrTa₂O₆, LaLuO₃ and a bismuth borate.", "electronic_dielectric_constant": 3.77, "static_dielectric_constant": 11.9, "mean_born_charges_e": {"Al": 3.06, "O": -1.96, "Sn": 4.08, "W": 5.26}}, "run_times": ["r²SCAN+rVV10 relaxation, perturbation theory with a field and Allen–Feldman sums in our DFT code (102 atoms): 682 s on 16 vCPUs (AMD EPYC)."]}